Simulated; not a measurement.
{"formula": "AgCu2PSe4", "space_group": "I-42m", "property": "point defect", "of": {"defect": "interstitial H"}, "method": {"name": "r²SCAN supercell at one k-point, searched from several starting structures in PBEsol, corrected for its size, and set against HSE06's band edges", "program": "VASP 6.6.1, with our DFT code for the band edges and the permittivity, and pydefect 0.10.1 for the correction", "known_error": "Hydrogen's levels were 0.07 eV from measured ones on average in eight semiconductors; formation energies were 0.5 eV off for Schottky and Frenkel pairs, nearly all in halides, and a like calculation of neutral oxygen vacancies was 0.8 eV off."}, "notes": ["H₂ is taken as no richer than at 1000 K and 1 bar, and all else is at 0 K.", "Only its likeliest places were calculated, so a lower one may have been missed. Only the nearest neighbours are listed, so longer bonds may be left out.", "The remaining notes are on the crystal's structure and ground state.", "r²SCAN puts Cu's and Ag's filled d levels too high, so such a compound's gap is typically 0.6 to 1.1 eV too narrow, and can close."], "caution": "Some of these results are doubtful; see the notes after them.", "values": {"host_band_gap_eV": 1.25, "stable_charges": [1, -1], "transition_levels": [{"charges": "+1/-1", "above_valence_band_eV": 0.64, "below_conduction_band_eV": 0.61}], "formation_energy_with_fermi_level_at_valence_band_top_eV": {"+1": 1.07, "0": 2.06, "-1": 2.34}, "formation_energy_with_fermi_level_in_mid_gap_eV": 1.69, "growth_for_these_energies": {"favours_the_defect": "most", "chemical_potentials_from_elements_at_0_K_eV": {"H": -0.71}, "in_equilibrium_with": ["H₂ gas at 1000 K and 1 bar"]}}, "structure": {"cell": {"a": 5.788, "c": 10.389}, "sites": [["Ag", "2a", 0, 0, 0], ["Cu", "4d", 0, 0.5, 0.25], ["P", "2b", 0, 0, 0.5], ["Se", "8i", 0.2214, 0.2214, 0.3693]], "relaxed_in": "r²SCAN", "starting_structure": "a calculated one from the Alexandria database"}, "ground_state": {"method": "r²SCAN", "program": "our DFT code", "energy_above_hull_meV_per_atom": 0, "magnetic_order": "none"}, "notes_on_the_results": {"notes": ["Charges from +1 to −1 were calculated, in a supercell of 48 atoms whose images lie 10.5 Å apart. There, at one mean-value k-point, away from Γ, VASP relaxed eleven defect structures with PBEsol, and then, with r²SCAN, the best at each charge that the defect held. A relaxation stops, often at its first step in the second functional, once it is predicted to gain under 4 meV more in the first or 8 meV in the second, and that gain is counted. One that runs out of steps may have up to 50 meV left. The size correction (after Kumagai and Oba) uses a static permittivity of 12.1 to 12.3 by axis, from our DFT code's perturbation theory with r²SCAN. That functional gives this crystal a direct gap of only 0.53 eV, so the permittivity is a rough one, from a coarse k-mesh that avoids the points of high symmetry.", "Aligned by the mean electrostatic potential, HSE06's valence-band top lies 0.52 eV below r²SCAN's, and its conduction-band bottom 0.21 eV above r²SCAN's, whose gap is 0.53 eV with the supercell's settings. Unless it is said below, a deep level stays put while those edges move, so its depth changes by that edge's shift.", "The level (+1/−1) takes more than one electron at once (negative U), and there the charge 0 lies 0.36 eV higher.", "At a charge of +1, it has 1 Se at 1.55 Å, and one Ag atom has moved 0.8 Å away from it. At a charge of −1, it has 1 P at 1.43 Å.", "The following capture's numbers are only for information, and aren't settled, since its level may in truth be shallow. At a charge of 0 the defect can capture an electron from the conduction-band bottom, which frees 0.97 eV. The atoms then rearrange, by 11.9 amu^½ Å in mass-weighted distance, and give 1.17 eV to phonons, which is more than that, so it gives off no light. Of that relaxation, 0.03 eV is the correction for the cell's size, mostly for the ions' polarisation beyond it. The motion and its forces are only those within the cell. An atom moves by 1.5 Å or more, so that distance is too long if a like site lies nearer. By the forces that set off that motion, the phonons' mean energy is 11 meV, and so the Huang–Rhys factor is 104. The two states' parabolas cross 0.01 eV up, which is the classical barrier to capture without light. Any error in HSE06's gap passes into these energies. This capture is at the level (0/−1), 0.28 eV above the valence-band top and 0.97 eV below the conduction-band bottom. That isn't among the levels above, since the state at a charge of 0 misses being stable by 0.36 eV where it comes nearest. In that state, with one unpaired electron and 46% of the atoms' spin on one Se and one P, it has 1 Se at 1.49 Å, and one Ag atom has moved 0.8 Å away from it."]}, "run_times": {"this_property": ["Our DFT code, r²SCAN single point (8 atoms, 75 k-points): 7 s on 4 vCPUs (AMD EPYC).", "Our DFT code, HSE06 single point with band energies (8 atoms, 5×5×5 k-mesh, bands at 4 k-points): 80 s on 16 vCPUs (AMD EPYC).", "Our DFT code, r²SCAN single point with band energies (8 atoms, 5×5×5 k-mesh, bands at 4 k-points): 10 s on 4 vCPUs (AMD EPYC).", "Our DFT code, r²SCAN DFPT permittivity and Born charges with their ground state (8 atoms, 75 k-points): 11 min on 4 vCPUs (AMD EPYC).", "Our DFT code, r²SCAN DFPT Γ-point phonons with their ground state (8 atoms, 75 k-points): 11 min on 16 vCPUs (AMD EPYC).", "pydefect, finite-size charge corrections, 13 runs: 2 to 3 s each on 4 vCPUs (AMD EPYC), summing to 36 s.", "Its runs, timed or not, include those on the perfect crystal, and any on an element, but not those behind its hull of competing phases."]}}